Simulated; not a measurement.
{"formula": "HgTi2Se4", "space_group": "C2/m", "property": "band gap", "method": {"name": "HSE06, without phonons or spin–orbit coupling, but for the values that name the coupling", "program": "dft", "known_error": "In our tests HSE06 closed several narrow gaps, of up to 0.3 eV, and an optical one of 0.75 eV. A zero can also be false where the real crystal has a lower symmetry."}, "notes": ["The calculation keeps the crystal's symmetry, so it could miss a gap that needs orbitals or charges to order, or atoms to pair."], "caution": "The crystal's structure or ground state is in some doubt; see the notes after the results.", "values": {"band_gap_eV": 0.0, "band_gap_with_spin_orbit_eV": 0.0}, "structure": {"cell": {"a": 18.531, "b": 3.527, "c": 6.135, "beta": 107.92}, "sites": [["Hg", "2a", 0, 0, 0], ["Ti", "4i", 0.2509, 0, 0.251], ["Se", "4i", 0.1629, 0, 0.837], ["Se", "4i", 0.3363, 0, 0.664]], "relaxed_in": "r²SCAN+rVV10", "starting_structure": "a calculated one from the Alexandria database"}, "ground_state": {"method": "r²SCAN+rVV10", "program": "dft", "energy_above_hull_meV_per_atom": 76, "band_gap_eV": 0.0, "band_gap_with_spin_orbit_eV": 0.0, "magnetic_order": "none"}, "notes_on_the_results": {"notes": ["The bands touch, cross or nearly do, so any gap is under 0.05 eV.", "The band edges aren't followed once the gap has closed, so how far the bands overlap or have crossed is unknown.", "When HSE06 is made self-consistent with spin–orbit coupling, any gap is still under 0.05 eV.", "The remaining notes are on the crystal's structure and ground state.", "The crystal's strongest bonds, judged by their lengths, formed layers before its relaxation, and now form a three-dimensional network."]}, "run_times": {"this_property": ["HSE06 single point with band energies (7 atoms, 135 k-points, bands at 10 k-points): 25 s on 16 vCPUs (AMD EPYC).", "HSE06 single point (7 atoms, 135 k-points): 32 s on 16 vCPUs (Intel Xeon).", "HSE06+SOC single point with band energies (7 atoms, 135 k-points, bands at 2 k-points): 4.2 min on 32 vCPUs (Intel Xeon).", "Together these used 2.5 vCPU-hours."]}}